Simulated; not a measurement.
{"formula": "Bi2MgTiO6", "space_group": "P2_1/c", "property": "effective masses", "method": {"name": "r²SCAN without spin–orbit coupling or phonons, as the bare bands' conductivity masses, averaged over each edge's carriers at 300 K", "program": "The DFT code and BoltzTraP2 26.3.1", "known_error": "Without spin–orbit coupling, masses in compounds of Tl, Pb, Bi, Po or At can be far off, and in our tests on two lead chalcogenides were about four times the measured ones or more."}, "notes": ["A carrier's mass is the harmonic mean over directions.", "The distance to the next band is the least at one k-point, among the states within 0.1 eV of the edge.", "Spin–orbit coupling on its heavy atoms can change the masses markedly.", "Coordinates of k are in the reciprocal axes of the conventional cell.", "The remaining notes are on the crystal's structure and ground state.", "With spin–orbit coupling a gap in r²SCAN is usually too narrow, so it needn't be nearer the real one than the gap without."], "structure": {"cell": {"a": 5.44, "b": 5.672, "c": 9.497, "beta": 124.65}, "sites": [["Bi", "4e", 0.2407, 0.0471, 0.7487], ["Mg", "2a", 0, 0, 0], ["Ti", "2d", 0.5, 0, 0.5], ["O", "4e", 0.1567, 0.1891, 0.4544], ["O", "4e", 0.2662, 0.7078, 0.4509], ["O", "4e", 0.3543, 0.0293, 0.2566]], "relaxed_in": "r²SCAN", "starting_structure": "a calculated one from the Alexandria database"}, "values": {"electron_mass_mₑ": 0.94, "electron_masses_by_direction_mₑ": {"at 4° from c": 0.66, "along b": 0.98, "at 4° from the normal to the bc plane": 1.5}, "electron_density_of_states_mass_mₑ": 0.94, "effective_density_of_conduction_states_at_300_K_per_cm3": 2.3e+19, "conduction_bottom_at": "zone-boundary point k = (0.5, 0, 0)", "distance_to_the_next_conduction_band_eV": 0.08, "hole_mass_mₑ": 1.5, "hole_masses_by_direction_mₑ": {"normal to the ab plane": 0.97, "along a": 2.0, "along b": 2.2}, "hole_density_of_states_mass_mₑ": 2.5, "effective_density_of_valence_states_at_300_K_per_cm3": 9.7e+19, "valence_top_at": "near k = (0, 0.33, 0)", "distance_to_the_next_valence_band_eV": 0.0}, "ground_state": {"method": "r²SCAN", "program": "dft", "energy_above_hull_meV_per_atom": 33, "magnetic_order": "none"}, "notes_on_the_results": {"notes": ["The remaining notes are on the crystal's structure and ground state.", "Another structure of this formula, one from the Materials Project in space group R3, lies 19 meV per atom below the crystal.", "Without spin–orbit coupling, a wide gap in r²SCAN of an oxide of Bi is typically within about 10% of the measured edge of absorption."]}, "run_times": {"this_property": ["r²SCAN single point with band energies, 6 runs (20 atoms, 36 k-points): from 9 s (bands at 67 k-points) to 23 s (bands at 320 k-points) on 16 vCPUs (AMD EPYC), summing to 93 s.", "r²SCAN single point with band energies (20 atoms, 36 k-points, bands at 1 k-point): 7 s on 4 vCPUs (AMD EPYC).", "BoltzTraP2, band interpolation and Boltzmann transport (20 atoms, 6 bands, 636 irreducible k-points): 26 s on 4 vCPUs (AMD EPYC).", "Together these used 27 vCPU-minutes."]}}